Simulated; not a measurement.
{"formula": "Sr2Zn3As2O2", "space_group": "I4/mmm", "property": "Bader charges", "method": {"name": "r²SCAN, with Bader's analysis of the density", "program": "our DFT code", "known_error": "In our tests on over 100 crystals, our DFT code's and VASP's mean charges of an element differed by 0.01 e in the median, and by about 0.3 e at most, in perchlorates, where our DFT code's match a calculation with all the electrons."}, "notes": ["Sites are numbered by element in the order of the structure's list, and are given only where an element's atoms differ by 0.05 e or more.", "A Bader charge is not an oxidation state: in a salt it's usually smaller, and in an alloy it also counts how the atoms share the space.", "Our own script averages the atoms' charges, and gives any maximum of the density on a bond between two like atoms of a non-metal or metalloid to those atoms.", "The remaining notes are on the crystal's structure and ground state.", "The gap of an oxide of Zn, Cd, In or tetravalent Sn in r²SCAN is often half the real one."], "values": {"mean_charges_e": {"Sr": 1.53, "Zn": 0.74, "As": -1.23, "O": -1.41}, "charges_of_unlike_sites_e": {"Zn1": 1.18, "Zn2": 0.51}, "mean_basin_volumes_Å3": {"Sr": 17.2, "Zn": 13.1, "As": 28.7, "O": 13.5}}, "structure": {"cell": {"a": 4.081, "c": 18.977}, "sites": [["Sr", "4e", 0, 0, 0.4153], ["Zn", "2a", 0, 0, 0], ["Zn", "4d", 0, 0.5, 0.25], ["As", "4e", 0, 0, 0.1693], ["O", "4c", 0, 0.5, 0]], "relaxed_in": "r²SCAN", "starting_structure": "a calculated one from the Materials Project"}, "ground_state": {"method": "r²SCAN", "program": "our DFT code", "energy_above_hull_meV_per_atom": 0, "magnetic_order": "none"}, "run_times": {"this_property": ["Our DFT code, r²SCAN single point with Bader charges (9 atoms, 243 k-points): 12 s on 4 vCPUs (AMD EPYC)."]}}